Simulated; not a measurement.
{"material": "amorphous Ba₀.₈Ga₀.₂O₀.₉₄N₀.₁ on 4H-SiC", "family": "amorphous insulators on GaN and silicon carbide", "design": {"channel": "4H-SiC", "host": "Ba", "guest": "Ga", "share": 0.2, "nitrogen": 0.1}, "what": "one periodic stack of amorphous Ba₀.₈Ga₀.₂O₀.₉₄N₀.₁ and 4H-SiC(0001), with two interfaces", "formula": "Ba36Ga9C120H24N5O54Si120", "method": "Quenched from the melt with the learned potential PET-MAD, and partly relaxed in r²SCAN with the channel's inner planes held. The barriers use this stack's line-up, HSE06 edges for the channel, and dielectric-dependent PBE0 edges for the vibrating glass. The channel is two mirrored halves, whose backs are capped with hydrogen and face each other across a gap.", "check_against_measurements": {"summary": "Barriers for holes were compared with 18 photoemission values from three groups, mostly of simple oxides on GaN. A change of insulator within one group's values was 0.63 eV off, against 1.03 eV for predicting no change, but among the metal oxides alone it was hardly better than predicting no change. Barriers for electrons failed the same check (1.6 eV off, no better than no change), and oxynitrides, the interface's own dipole and the other properties are unchecked.", "properties": {"barrier for holes": {"bar": "missed, with an error in a change of 0.63 eV, where 0.5 was allowed and predicting no change gives 1.03", "least_change_taken_as_resolved": "0.65 eV"}}, "failed": {"barrier for electrons": "an error in a change of 1.63 eV, against a bar of 0.50 and 1.60 for predicting no change"}}, "known_limit": "Against 12 measured cases on GaN and SiC, ten of this method's conduction edges were within about 0.8 eV, as often high as low. MgO's was about 3 eV too low, and that of an oxide of Al and Ti 1.5 eV too high. So a change in the barrier for electrons between insulators was no better than predicting none.", "caveats": ["By our own rule, a cell is partly crystallised if its cations' strongest Bragg peak is over half a perfect crystal's. Glassy ones have 0.15 to 0.4 of it, and some lie between.", "The hybrid's gaps of these glasses can miss those of real films by about 2 eV either way. Silica's is 9.9 eV against a measured 8.9 (Afanas'ev and Stesmans, 2000), and MgO's barriers on GaN are 2.3 eV for holes and 0.1 for electrons, against a measured 1.2 and 2.8 (Supardan and colleagues, 2019)."], "quench_ps": 13.8, "partly_crystallised": false, "strongest_bragg_peak_of_the_cations": 0.192, "barriers_ev": {"electrons": -0.067, "holes": -0.125}, "r2scan_gap_at_one_k_point_ev": 0.308, "largest_force_left_ev_angstrom": 0.143, "structure_from_learned_potential": {"lattice_angstrom": [[9.228, 5.328, 0.0], [-9.228, 5.328, 0.0], [0.0, 0.0, 52.303]], "sites_fractional": [["Si", 0.0022, 0.4982, 0.5262], ["Si", 0.1656, 0.8372, 0.5241], ["Si", 0.0018, 0.0035, 0.5254], ["Si", 0.1728, 0.3375, 0.525], ["Si", 0.3341, 0.6768, 0.527], ["Si", 0.3565, 0.1693, 0.5219], ["Si", 0.4982, 0.4961, 0.5254], ["Si", 0.6672, 0.8338, 0.5261], ["Si", 0.5022, 0.0234, 0.5225], ["Si", 0.6451, 0.3127, 0.5208], ["Si", 0.8262, 0.6599, 0.5272], ["Si", 0.8328, 0.1677, 0.5214], ["C", 0.1655, 0.6688, 0.5133], ["C", 0.3287, 0.9958, 0.5097], ["C", 0.176, 0.1687, 0.5142], ["C", 0.3355, 0.5079, 0.514], ["C", 0.5015, 0.8434, 0.5147], ["C", 0.4997, 0.3399, 0.5088], ["C", 0.6646, 0.6657, 0.5133], ["C", 0.8352, 1.0, 0.5123], ["C", 0.672, 0.1669, 0.5085], ["C", 0.8267, 0.4913, 0.5146], ["C", 0.9952, 0.8316, 0.5139], ["C", 0.0045, 0.3341, 0.5121], ["Si", 0.1667, 0.6668, 0.4766], ["Si", 0.3321, 0.9986, 0.4746], ["Si", 0.1685, 0.167, 0.4765], ["Si", 0.3337, 0.502, 0.4768], ["Si", 0.5, 0.8352, 0.4769], ["Si", 0.4998, 0.3351, 0.4742], ["Si", 0.6664, 0.6663, 0.4768], ["Si", 0.8335, 0.9992, 0.476], ["Si", 0.6676, 0.1664, 0.4739], ["Si", 0.8319, 0.4984, 0.4768], ["Si", 0.9983, 0.8328, 0.4767], ["Si", 0.0013, 0.3341, 0.476], ["C", 0.1667, 0.5, 0.4639], ["C", 0.3333, 0.8333, 0.4639], ["C", 0.1667, 1.0, 0.4639], ["C", 0.3333, 0.3333, 0.4639], ["C", 0.5, 0.6667, 0.4639], ["C", 0.5, 0.1667, 0.4639], ["C", 0.6667, 0.5, 0.4639], ["C", 0.8333, 0.8333, 0.4639], ["C", 0.6667, 1.0, 0.4639], ["C", 0.8333, 0.3333, 0.4639], ["C", 0.0, 0.6667, 0.4639], ["C", 0.0, 0.1667, 0.4639], ["Si", 0.1667, 0.5, 0.4277], ["Si", 0.3333, 0.8333, 0.4277], ["Si", 0.1667, 1.0, 0.4277], ["Si", 0.3333, 0.3333, 0.4277], ["Si", 0.5, 0.6667, 0.4277], ["Si", 0.5, 0.1667, 0.4277], ["Si", 0.6667, 0.5, 0.4277], ["Si", 0.8333, 0.8333, 0.4277], ["Si", 0.6667, 1.0, 0.4277], ["Si", 0.8333, 0.3333, 0.4277], ["Si", 0.0, 0.6667, 0.4277], ["Si", 0.0, 0.1667, 0.4277], ["C", 0.1667, 0.6667, 0.4156], ["C", 0.3333, 0.0, 0.4156], ["C", 0.1667, 0.1667, 0.4156], ["C", 0.3333, 0.5, 0.4156], ["C", 0.5, 0.8333, 0.4156], ["C", 0.5, 0.3333, 0.4156], ["C", 0.6667, 0.6667, 0.4156], ["C", 0.8333, 0.0, 0.4156], ["C", 0.6667, 0.1667, 0.4156], ["C", 0.8333, 0.5, 0.4156], ["C", 0.0, 0.8333, 0.4156], ["C", 0.0, 0.3333, 0.4156], ["Si", 0.1667, 0.6667, 0.3795], ["Si", 0.3333, 0.0, 0.3795], ["Si", 0.1667, 0.1667, 0.3795], ["Si", 0.3333, 0.5, 0.3795], ["Si", 0.5, 0.8333, 0.3795], ["Si", 0.5, 0.3333, 0.3795], ["Si", 0.6667, 0.6667, 0.3795], ["Si", 0.8333, 0.0, 0.3795], ["Si", 0.6667, 0.1667, 0.3795], ["Si", 0.8333, 0.5, 0.3795], ["Si", 0.0, 0.8333, 0.3795], ["Si", 0.0, 0.3333, 0.3795], ["C", 1.0, 0.5, 0.3676], ["C", 0.1667, 0.8333, 0.3676], ["C", 0.0, 0.0, 0.3676], ["C", 0.1667, 0.3333, 0.3676], ["C", 0.3333, 0.6667, 0.3676], ["C", 0.3333, 0.1667, 0.3676], ["C", 0.5, 0.5, 0.3676], ["C", 0.6667, 0.8333, 0.3676], ["C", 0.5, 1.0, 0.3676], ["C", 0.6667, 0.3333, 0.3676], ["C", 0.8333, 0.6667, 0.3676], ["C", 0.8333, 0.1667, 0.3676], ["Si", 1.0, 0.5, 0.3314], ["Si", 0.1667, 0.8333, 0.3314], ["Si", 0.0, 0.0, 0.3314], ["Si", 0.1667, 0.3333, 0.3314], ["Si", 0.3333, 0.6667, 0.3314], ["Si", 0.3333, 0.1667, 0.3314], ["Si", 0.5, 0.5, 0.3314], ["Si", 0.6667, 0.8333, 0.3314], ["Si", 0.5, 1.0, 0.3314], ["Si", 0.6667, 0.3333, 0.3314], ["Si", 0.8333, 0.6667, 0.3314], ["Si", 0.8333, 0.1667, 0.3314], ["C", 0.1667, 0.6667, 0.3193], ["C", 0.3333, 0.0, 0.3193], ["C", 0.1667, 0.1667, 0.3193], ["C", 0.3333, 0.5, 0.3193], ["C", 0.5, 0.8333, 0.3193], ["C", 0.5, 0.3333, 0.3193], ["C", 0.6667, 0.6667, 0.3193], ["C", 0.8333, 0.0, 0.3193], ["C", 0.6667, 0.1667, 0.3193], ["C", 0.8333, 0.5, 0.3193], ["C", 0.0, 0.8333, 0.3193], ["C", 0.0, 0.3333, 0.3193], ["H", 0.1667, 0.6667, 0.2989], ["H", 0.3333, 0.0, 0.2989], ["H", 0.1667, 0.1667, 0.2989], ["H", 0.3333, 0.5, 0.2989], ["H", 0.5, 0.8333, 0.2989], ["H", 0.5, 0.3333, 0.2989], ["H", 0.6667, 0.6667, 0.2989], ["H", 0.8333, 0.0, 0.2989], ["H", 0.6667, 0.1667, 0.2989], ["H", 0.8333, 0.5, 0.2989], ["H", 0.0, 0.8333, 0.2989], ["H", 0.0, 0.3333, 0.2989], ["Si", 0.9974, 0.498, 0.0088], ["Si", 0.166, 0.8353, 0.0081], ["Si", 0.9995, 0.9994, 0.9981], ["Si", 0.1699, 0.338, 0.9973], ["Si", 0.3316, 0.6721, 0.9987], ["Si", 0.3311, 0.1682, 0.998], ["Si", 0.5032, 0.5042, 0.9969], ["Si", 0.6679, 0.8364, 0.9989], ["Si", 0.5047, 0.0015, 1.0], ["Si", 0.6631, 0.3296, 0.9995], ["Si", 0.8414, 0.6654, 0.9982], ["Si", 0.8336, 0.1669, 0.0005], ["C", 0.1646, 0.6666, 0.0134], ["C", 0.336, 0.0011, 0.0115], ["C", 0.1653, 0.1683, 0.0107], ["C", 0.335, 0.5047, 0.0103], ["C", 0.5001, 0.8337, 0.0118], ["C", 0.4985, 0.3344, 0.011], ["C", 0.6729, 0.6695, 0.0099], ["C", 0.8346, 0.0008, 0.0118], ["C", 0.6674, 0.1668, 0.0126], ["C", 0.8306, 0.4979, 0.0128], ["C", 0.9995, 0.8342, 0.0125], ["C", 0.002, 0.3332, 0.0121], ["Si", 0.1672, 0.6666, 0.05], ["Si", 0.3347, 0.0015, 0.0487], ["Si", 0.1669, 0.1679, 0.0471], ["Si", 0.3347, 0.5006, 0.047], ["Si", 0.5009, 0.8331, 0.0479], ["Si", 0.4989, 0.3338, 0.0473], ["Si", 0.6674, 0.6671, 0.047], ["Si", 0.8332, 0.9999, 0.0478], ["Si", 0.6664, 0.1661, 0.0483], ["Si", 0.8313, 0.4994, 0.0491], ["Si", 0.9987, 0.8339, 0.0489], ["Si", 0.0004, 0.3319, 0.0489], ["C", 0.1667, 0.5, 0.0601], ["C", 0.3333, 0.8333, 0.0601], ["C", 0.1667, 1.0, 0.0601], ["C", 0.3333, 0.3333, 0.0601], ["C", 0.5, 0.6667, 0.0601], ["C", 0.5, 0.1667, 0.0601], ["C", 0.6667, 0.5, 0.0601], ["C", 0.8333, 0.8333, 0.0601], ["C", 0.6667, 1.0, 0.0601], ["C", 0.8333, 0.3333, 0.0601], ["C", 0.0, 0.6667, 0.0601], ["C", 0.0, 0.1667, 0.0601], ["Si", 0.1667, 0.5, 0.0963], ["Si", 0.3333, 0.8333, 0.0963], ["Si", 0.1667, 1.0, 0.0963], ["Si", 0.3333, 0.3333, 0.0963], ["Si", 0.5, 0.6667, 0.0963], ["Si", 0.5, 0.1667, 0.0963], ["Si", 0.6667, 0.5, 0.0963], ["Si", 0.8333, 0.8333, 0.0963], ["Si", 0.6667, 1.0, 0.0963], ["Si", 0.8333, 0.3333, 0.0963], ["Si", 0.0, 0.6667, 0.0963], ["Si", 0.0, 0.1667, 0.0963], ["C", 0.1667, 0.6667, 0.1083], ["C", 0.3333, 0.0, 0.1083], ["C", 0.1667, 0.1667, 0.1083], ["C", 0.3333, 0.5, 0.1083], ["C", 0.5, 0.8333, 0.1083], ["C", 0.5, 0.3333, 0.1083], ["C", 0.6667, 0.6667, 0.1083], ["C", 0.8333, 0.0, 0.1083], ["C", 0.6667, 0.1667, 0.1083], ["C", 0.8333, 0.5, 0.1083], ["C", 0.0, 0.8333, 0.1083], ["C", 0.0, 0.3333, 0.1083], ["Si", 0.1667, 0.6667, 0.1444], ["Si", 0.3333, 0.0, 0.1444], ["Si", 0.1667, 0.1667, 0.1444], ["Si", 0.3333, 0.5, 0.1444], ["Si", 0.5, 0.8333, 0.1444], ["Si", 0.5, 0.3333, 0.1444], ["Si", 0.6667, 0.6667, 0.1444], ["Si", 0.8333, 0.0, 0.1444], ["Si", 0.6667, 0.1667, 0.1444], ["Si", 0.8333, 0.5, 0.1444], ["Si", 0.0, 0.8333, 0.1444], ["Si", 0.0, 0.3333, 0.1444], ["C", 1.0, 0.5, 0.1564], ["C", 0.1667, 0.8333, 0.1564], ["C", 0.0, 0.0, 0.1564], ["C", 0.1667, 0.3333, 0.1564], ["C", 0.3333, 0.6667, 0.1564], ["C", 0.3333, 0.1667, 0.1564], ["C", 0.5, 0.5, 0.1564], ["C", 0.6667, 0.8333, 0.1564], ["C", 0.5, 1.0, 0.1564], ["C", 0.6667, 0.3333, 0.1564], ["C", 0.8333, 0.6667, 0.1564], ["C", 0.8333, 0.1667, 0.1564], ["Si", 1.0, 0.5, 0.1926], ["Si", 0.1667, 0.8333, 0.1926], ["Si", 0.0, 0.0, 0.1926], ["Si", 0.1667, 0.3333, 0.1926], ["Si", 0.3333, 0.6667, 0.1926], ["Si", 0.3333, 0.1667, 0.1926], ["Si", 0.5, 0.5, 0.1926], ["Si", 0.6667, 0.8333, 0.1926], ["Si", 0.5, 1.0, 0.1926], ["Si", 0.6667, 0.3333, 0.1926], ["Si", 0.8333, 0.6667, 0.1926], ["Si", 0.8333, 0.1667, 0.1926], ["C", 0.1667, 0.6667, 0.2046], ["C", 0.3333, 0.0, 0.2046], ["C", 0.1667, 0.1667, 0.2046], ["C", 0.3333, 0.5, 0.2046], ["C", 0.5, 0.8333, 0.2046], ["C", 0.5, 0.3333, 0.2046], ["C", 0.6667, 0.6667, 0.2046], ["C", 0.8333, 0.0, 0.2046], ["C", 0.6667, 0.1667, 0.2046], ["C", 0.8333, 0.5, 0.2046], ["C", 0.0, 0.8333, 0.2046], ["C", 0.0, 0.3333, 0.2046], ["H", 0.1667, 0.6667, 0.2251], ["H", 0.3333, 0.0, 0.2251], ["H", 0.1667, 0.1667, 0.2251], ["H", 0.3333, 0.5, 0.2251], ["H", 0.5, 0.8333, 0.2251], ["H", 0.5, 0.3333, 0.2251], ["H", 0.6667, 0.6667, 0.2251], ["H", 0.8333, 0.0, 0.2251], ["H", 0.6667, 0.1667, 0.2251], ["H", 0.8333, 0.5, 0.2251], ["H", 0.0, 0.8333, 0.2251], ["H", 0.0, 0.3333, 0.2251], ["Ga", 0.5854, 0.1653, 0.7075], ["Ba", 0.8572, 0.0538, 0.7217], ["Ba", 0.5038, 0.3192, 0.9335], ["O", 0.8355, 0.1716, 0.9693], ["Ba", 0.2795, 0.266, 0.8731], ["O", 0.6678, 0.8289, 0.5569], ["O", 0.0372, 0.0979, 0.7884], ["O", 0.0992, 0.2862, 0.7188], ["O", 0.7751, 0.8667, 0.6192], ["Ba", 0.7562, 0.7315, 0.9336], ["N", 0.2942, 0.8426, 0.7659], ["O", 0.1085, 0.5598, 0.8453], ["O", 0.4858, 0.4548, 0.5554], ["O", 0.3005, 0.6792, 0.6793], ["Ba", 0.0001, 0.8754, 0.7603], ["Ba", 0.9078, 0.4423, 0.9465], ["O", 0.7385, 0.3515, 0.7021], ["Ba", 0.7327, 0.4802, 0.7457], ["O", 0.1373, 0.3661, 0.903], ["O", 0.7731, 0.442, 0.9098], ["O", 0.8182, 0.1694, 0.5528], ["Ba", 0.3028, 0.8879, 0.6393], ["O", 0.2582, 0.3317, 0.8205], ["Ba", 0.0174, 0.3344, 0.8129], ["Ga", 0.3432, 0.5583, 0.6589], ["O", 0.5015, 0.245, 0.852], ["O", 0.6639, 0.8529, 0.9676], ["O", 0.1558, 0.3447, 0.9668], ["O", 0.144, 0.7141, 0.6035], ["Ba", 0.2222, 0.1878, 0.6905], ["O", 0.1839, 0.3763, 0.6555], ["Ba", 0.3629, 0.6614, 0.8651], ["Ga", 0.2786, 0.8118, 0.5779], ["O", 0.3882, 0.9162, 0.8436], ["O", 0.6119, 0.0051, 0.7057], ["Ga", 0.6735, 0.0194, 0.9524], ["Ba", 0.2381, 0.3338, 0.7601], ["N", 0.5081, 0.172, 0.5447], ["O", 0.7252, 0.0571, 0.9199], ["N", 0.5038, 0.5439, 0.7651], ["O", 0.9884, 0.9731, 0.968], ["Ba", 0.6376, 0.842, 0.6599], ["Ba", 0.4449, 0.7061, 0.7927], ["N", 0.1626, 0.0146, 0.84], ["Ba", 0.586, 0.3804, 0.6596], ["O", 0.6767, 0.3334, 0.9692], ["Ba", 0.3342, 0.5605, 0.9322], ["Ba", 0.9386, 0.3685, 0.879], ["Ga", 0.3877, 0.0438, 0.7685], ["O", 0.9562, 0.6278, 0.778], ["O", 0.1207, 0.967, 0.7176], ["Ba", 0.0219, 0.1445, 0.9322], ["Ba", 0.5328, 0.4389, 0.8104], ["O", 0.3339, 0.6943, 0.559], ["Ba", 0.5248, 0.6731, 0.7229], ["Ba", 0.1736, 0.495, 0.5982], ["O", 0.8206, 0.6462, 0.5583], ["Ba", 0.3078, 0.8719, 0.7129], ["O", 0.5775, 0.6745, 0.8357], ["Ba", 0.0117, 0.113, 0.6369], ["Ba", 0.7694, 0.394, 0.5775], ["O", 0.4204, 0.968, 0.5956], ["Ba", 0.5818, 0.6219, 0.5935], ["Ba", 0.1361, 0.8537, 0.8806], ["O", 0.8811, 0.8116, 0.8889], ["O", 0.5089, 0.5134, 0.9662], ["Ga", 0.1207, 0.6482, 0.7596], ["O", 0.3001, 0.6935, 0.9696], ["O", 0.3344, 0.7973, 0.9046], ["O", 0.3259, 0.1493, 0.9678], ["O", 0.5075, 0.1604, 0.7418], ["O", 0.4398, 0.1325, 0.6835], ["Ba", 0.3683, 0.1904, 0.5884], ["O", 0.0106, 0.4955, 0.5569], ["O", 0.1844, 0.8699, 0.5552], ["Ba", 0.1406, 0.7571, 0.8156], ["O", 0.5129, 0.0093, 0.9686], ["O", 0.1856, 0.0302, 0.6256], ["O", 0.8656, 0.1651, 0.8499], ["O", 0.8758, 0.6566, 0.9684], ["Ba", 0.538, 0.0574, 0.8851], ["Ba", 0.8456, 0.9306, 0.8471], ["N", 0.3664, 0.1369, 0.797], ["O", 0.164, 0.3299, 0.5567], ["Ga", 0.1862, 0.1338, 0.8109], ["O", 0.1774, 0.5305, 0.776], ["O", 0.001, 0.0249, 0.5572], ["O", 0.5012, 0.5176, 0.9012], ["O", 0.9453, 0.2215, 0.5996], ["O", 0.7861, 0.7506, 0.7271], ["O", 0.4147, 0.6578, 0.628], ["Ba", 0.9365, 0.7751, 0.6916], ["O", 0.0563, 0.634, 0.7262], ["Ba", 0.0406, 0.4451, 0.6939], ["Ba", 0.2674, 0.9067, 0.944], ["Ba", 0.6656, 0.9891, 0.5901], ["O", 0.9009, 0.9841, 0.6794], ["Ga", 0.3758, 0.0789, 0.8331], ["Ga", 0.9856, 0.1859, 0.5679], ["Ba", 0.9812, 0.8342, 0.5923], ["Ba", 0.6909, 0.5479, 0.873], ["O", 0.5906, 0.3872, 0.6121], ["O", 0.3025, 0.0846, 0.9057], ["O", 0.5051, 0.5599, 0.6758]]}, "structure_after_r2scan": {"lattice_angstrom": [[9.228, 5.328, 0.0], [-9.228, 5.328, 0.0], [0.0, 0.0, 52.303]], "sites_fractional": [["Si", 0.0034, 0.4979, 0.5257], ["Si", 0.1659, 0.8358, 0.5238], ["Si", 0.0009, 0.0021, 0.5251], ["Si", 0.1712, 0.3355, 0.5247], ["Si", 0.3337, 0.6741, 0.5266], ["Si", 0.3551, 0.168, 0.5216], ["Si", 0.4971, 0.494, 0.5252], ["Si", 0.6666, 0.8319, 0.526], ["Si", 0.501, 0.0217, 0.5222], ["Si", 0.6443, 0.3121, 0.5207], ["Si", 0.8264, 0.6588, 0.527], ["Si", 0.832, 0.1663, 0.5213], ["C", 0.1661, 0.6682, 0.5129], ["C", 0.3275, 0.9943, 0.5095], ["C", 0.1747, 0.1673, 0.5139], ["C", 0.3345, 0.5056, 0.5138], ["C", 0.5012, 0.8415, 0.5146], ["C", 0.499, 0.3391, 0.5086], ["C", 0.6643, 0.6641, 0.5133], ["C", 0.8341, 0.9987, 0.5121], ["C", 0.6718, 0.1662, 0.5086], ["C", 0.8273, 0.4909, 0.5146], ["C", 0.9954, 0.8307, 0.5139], ["C", 0.0035, 0.3327, 0.5118], ["Si", 0.1667, 0.6667, 0.4765], ["Si", 0.3319, 0.9984, 0.4746], ["Si", 0.1688, 0.1667, 0.4765], ["Si", 0.3336, 0.5016, 0.4768], ["Si", 0.5, 0.8353, 0.4769], ["Si", 0.4998, 0.3351, 0.4742], ["Si", 0.6662, 0.666, 0.4769], ["Si", 0.8334, 0.9989, 0.4761], ["Si", 0.6678, 0.1663, 0.474], ["Si", 0.8314, 0.4977, 0.4769], ["Si", 0.9983, 0.8326, 0.4768], ["Si", 0.0012, 0.3338, 0.476], ["C", 0.1667, 0.5, 0.4639], ["C", 0.3333, 0.8333, 0.4639], ["C", 0.1667, 1.0, 0.4639], ["C", 0.3333, 0.3333, 0.4639], ["C", 0.5, 0.6667, 0.4639], ["C", 0.5, 0.1667, 0.4639], ["C", 0.6667, 0.5, 0.4639], ["C", 0.8333, 0.8333, 0.4639], ["C", 0.6667, 1.0, 0.4639], ["C", 0.8333, 0.3333, 0.4639], ["C", 0.0, 0.6667, 0.4639], ["C", 0.0, 0.1667, 0.4639], ["Si", 0.1667, 0.5, 0.4277], ["Si", 0.3333, 0.8333, 0.4277], ["Si", 0.1667, 1.0, 0.4277], ["Si", 0.3333, 0.3333, 0.4277], ["Si", 0.5, 0.6667, 0.4277], ["Si", 0.5, 0.1667, 0.4277], ["Si", 0.6667, 0.5, 0.4277], ["Si", 0.8333, 0.8333, 0.4277], ["Si", 0.6667, 1.0, 0.4277], ["Si", 0.8333, 0.3333, 0.4277], ["Si", 0.0, 0.6667, 0.4277], ["Si", 0.0, 0.1667, 0.4277], ["C", 0.1667, 0.6667, 0.4156], ["C", 0.3333, 0.0, 0.4156], ["C", 0.1667, 0.1667, 0.4156], ["C", 0.3333, 0.5, 0.4156], ["C", 0.5, 0.8333, 0.4156], ["C", 0.5, 0.3333, 0.4156], ["C", 0.6667, 0.6667, 0.4156], ["C", 0.8333, 0.0, 0.4156], ["C", 0.6667, 0.1667, 0.4156], ["C", 0.8333, 0.5, 0.4156], ["C", 0.0, 0.8333, 0.4156], ["C", 0.0, 0.3333, 0.4156], ["Si", 0.1667, 0.6667, 0.3795], ["Si", 0.3333, 0.0, 0.3795], ["Si", 0.1667, 0.1667, 0.3795], ["Si", 0.3333, 0.5, 0.3795], ["Si", 0.5, 0.8333, 0.3795], ["Si", 0.5, 0.3333, 0.3795], ["Si", 0.6667, 0.6667, 0.3795], ["Si", 0.8333, 0.0, 0.3795], ["Si", 0.6667, 0.1667, 0.3795], ["Si", 0.8333, 0.5, 0.3795], ["Si", 0.0, 0.8333, 0.3795], ["Si", 0.0, 0.3333, 0.3795], ["C", 1.0, 0.5, 0.3676], ["C", 0.1667, 0.8333, 0.3676], ["C", 0.0, 0.0, 0.3676], ["C", 0.1667, 0.3333, 0.3676], ["C", 0.3333, 0.6667, 0.3676], ["C", 0.3333, 0.1667, 0.3676], ["C", 0.5, 0.5, 0.3676], ["C", 0.6667, 0.8333, 0.3676], ["C", 0.5, 1.0, 0.3676], ["C", 0.6667, 0.3333, 0.3676], ["C", 0.8333, 0.6667, 0.3676], ["C", 0.8333, 0.1667, 0.3676], ["Si", 1.0, 0.5, 0.3314], ["Si", 0.1667, 0.8333, 0.3314], ["Si", 0.0, 0.0, 0.3314], ["Si", 0.1667, 0.3333, 0.3314], ["Si", 0.3333, 0.6667, 0.3314], ["Si", 0.3333, 0.1667, 0.3314], ["Si", 0.5, 0.5, 0.3314], ["Si", 0.6667, 0.8333, 0.3314], ["Si", 0.5, 1.0, 0.3314], ["Si", 0.6667, 0.3333, 0.3314], ["Si", 0.8333, 0.6667, 0.3314], ["Si", 0.8333, 0.1667, 0.3314], ["C", 0.1667, 0.6667, 0.3193], ["C", 0.3333, 0.0, 0.3193], ["C", 0.1667, 0.1667, 0.3193], ["C", 0.3333, 0.5, 0.3193], ["C", 0.5, 0.8333, 0.3193], ["C", 0.5, 0.3333, 0.3193], ["C", 0.6667, 0.6667, 0.3193], ["C", 0.8333, 0.0, 0.3193], ["C", 0.6667, 0.1667, 0.3193], ["C", 0.8333, 0.5, 0.3193], ["C", 0.0, 0.8333, 0.3193], ["C", 0.0, 0.3333, 0.3193], ["H", 0.1667, 0.6667, 0.2989], ["H", 0.3333, 0.0, 0.2989], ["H", 0.1667, 0.1667, 0.2989], ["H", 0.3333, 0.5, 0.2989], ["H", 0.5, 0.8333, 0.2989], ["H", 0.5, 0.3333, 0.2989], ["H", 0.6667, 0.6667, 0.2989], ["H", 0.8333, 0.0, 0.2989], ["H", 0.6667, 0.1667, 0.2989], ["H", 0.8333, 0.5, 0.2989], ["H", 0.0, 0.8333, 0.2989], ["H", 0.0, 0.3333, 0.2989], ["Si", 0.9966, 0.498, 0.008], ["Si", 0.1644, 0.8339, 0.008], ["Si", 0.9967, 0.9981, 0.9982], ["Si", 0.1692, 0.3381, 0.9975], ["Si", 0.3304, 0.6707, 0.9992], ["Si", 0.3288, 0.1677, 0.9978], ["Si", 0.5014, 0.5029, 0.9972], ["Si", 0.6656, 0.8324, 0.9995], ["Si", 0.505, 0.0002, 0.9994], ["Si", 0.6623, 0.3291, 0.9992], ["Si", 0.8399, 0.6645, 0.9972], ["Si", 0.8316, 0.165, 0.0], ["C", 0.1636, 0.6658, 0.0138], ["C", 0.3351, 0.0006, 0.011], ["C", 0.1638, 0.1676, 0.0107], ["C", 0.334, 0.5038, 0.0107], ["C", 0.4989, 0.8327, 0.0121], ["C", 0.4972, 0.3329, 0.0108], ["C", 0.6715, 0.6671, 0.0102], ["C", 0.8325, 0.9996, 0.0119], ["C", 0.6663, 0.1662, 0.0123], ["C", 0.8296, 0.4975, 0.0123], ["C", 0.998, 0.833, 0.0122], ["C", 0.0002, 0.3325, 0.0118], ["Si", 0.1667, 0.6662, 0.0501], ["Si", 0.3346, 0.0013, 0.0484], ["Si", 0.1666, 0.1678, 0.047], ["Si", 0.3346, 0.5006, 0.047], ["Si", 0.5007, 0.833, 0.0478], ["Si", 0.4986, 0.3334, 0.047], ["Si", 0.6676, 0.6665, 0.0469], ["Si", 0.8329, 0.9999, 0.0477], ["Si", 0.6662, 0.1657, 0.0479], ["Si", 0.8312, 0.4992, 0.0487], ["Si", 0.9984, 0.8335, 0.0486], ["Si", 0.9998, 0.3319, 0.0486], ["C", 0.1667, 0.5, 0.0601], ["C", 0.3333, 0.8333, 0.0601], ["C", 0.1667, 1.0, 0.0601], ["C", 0.3333, 0.3333, 0.0601], ["C", 0.5, 0.6667, 0.0601], ["C", 0.5, 0.1667, 0.0601], ["C", 0.6667, 0.5, 0.0601], ["C", 0.8333, 0.8333, 0.0601], ["C", 0.6667, 1.0, 0.0601], ["C", 0.8333, 0.3333, 0.0601], ["C", 0.0, 0.6667, 0.0601], ["C", 0.0, 0.1667, 0.0601], ["Si", 0.1667, 0.5, 0.0963], ["Si", 0.3333, 0.8333, 0.0963], ["Si", 0.1667, 1.0, 0.0963], ["Si", 0.3333, 0.3333, 0.0963], ["Si", 0.5, 0.6667, 0.0963], ["Si", 0.5, 0.1667, 0.0963], ["Si", 0.6667, 0.5, 0.0963], ["Si", 0.8333, 0.8333, 0.0963], ["Si", 0.6667, 1.0, 0.0963], ["Si", 0.8333, 0.3333, 0.0963], ["Si", 0.0, 0.6667, 0.0963], ["Si", 0.0, 0.1667, 0.0963], ["C", 0.1667, 0.6667, 0.1083], ["C", 0.3333, 0.0, 0.1083], ["C", 0.1667, 0.1667, 0.1083], ["C", 0.3333, 0.5, 0.1083], ["C", 0.5, 0.8333, 0.1083], ["C", 0.5, 0.3333, 0.1083], ["C", 0.6667, 0.6667, 0.1083], ["C", 0.8333, 0.0, 0.1083], ["C", 0.6667, 0.1667, 0.1083], ["C", 0.8333, 0.5, 0.1083], ["C", 0.0, 0.8333, 0.1083], ["C", 0.0, 0.3333, 0.1083], ["Si", 0.1667, 0.6667, 0.1444], ["Si", 0.3333, 0.0, 0.1444], ["Si", 0.1667, 0.1667, 0.1444], ["Si", 0.3333, 0.5, 0.1444], ["Si", 0.5, 0.8333, 0.1444], ["Si", 0.5, 0.3333, 0.1444], ["Si", 0.6667, 0.6667, 0.1444], ["Si", 0.8333, 0.0, 0.1444], ["Si", 0.6667, 0.1667, 0.1444], ["Si", 0.8333, 0.5, 0.1444], ["Si", 0.0, 0.8333, 0.1444], ["Si", 0.0, 0.3333, 0.1444], ["C", 1.0, 0.5, 0.1564], ["C", 0.1667, 0.8333, 0.1564], ["C", 0.0, 0.0, 0.1564], ["C", 0.1667, 0.3333, 0.1564], ["C", 0.3333, 0.6667, 0.1564], ["C", 0.3333, 0.1667, 0.1564], ["C", 0.5, 0.5, 0.1564], ["C", 0.6667, 0.8333, 0.1564], ["C", 0.5, 1.0, 0.1564], ["C", 0.6667, 0.3333, 0.1564], ["C", 0.8333, 0.6667, 0.1564], ["C", 0.8333, 0.1667, 0.1564], ["Si", 1.0, 0.5, 0.1926], ["Si", 0.1667, 0.8333, 0.1926], ["Si", 0.0, 0.0, 0.1926], ["Si", 0.1667, 0.3333, 0.1926], ["Si", 0.3333, 0.6667, 0.1926], ["Si", 0.3333, 0.1667, 0.1926], ["Si", 0.5, 0.5, 0.1926], ["Si", 0.6667, 0.8333, 0.1926], ["Si", 0.5, 1.0, 0.1926], ["Si", 0.6667, 0.3333, 0.1926], ["Si", 0.8333, 0.6667, 0.1926], ["Si", 0.8333, 0.1667, 0.1926], ["C", 0.1667, 0.6667, 0.2046], ["C", 0.3333, 0.0, 0.2046], ["C", 0.1667, 0.1667, 0.2046], ["C", 0.3333, 0.5, 0.2046], ["C", 0.5, 0.8333, 0.2046], ["C", 0.5, 0.3333, 0.2046], ["C", 0.6667, 0.6667, 0.2046], ["C", 0.8333, 0.0, 0.2046], ["C", 0.6667, 0.1667, 0.2046], ["C", 0.8333, 0.5, 0.2046], ["C", 0.0, 0.8333, 0.2046], ["C", 0.0, 0.3333, 0.2046], ["H", 0.1667, 0.6667, 0.2251], ["H", 0.3333, 0.0, 0.2251], ["H", 0.1667, 0.1667, 0.2251], ["H", 0.3333, 0.5, 0.2251], ["H", 0.5, 0.8333, 0.2251], ["H", 0.5, 0.3333, 0.2251], ["H", 0.6667, 0.6667, 0.2251], ["H", 0.8333, 0.0, 0.2251], ["H", 0.6667, 0.1667, 0.2251], ["H", 0.8333, 0.5, 0.2251], ["H", 0.0, 0.8333, 0.2251], ["H", 0.0, 0.3333, 0.2251], ["Ga", 0.6058, 0.1393, 0.706], ["Ba", 0.8776, 0.019, 0.7204], ["Ba", 0.5036, 0.3265, 0.934], ["O", 0.8325, 0.167, 0.9687], ["Ba", 0.2607, 0.2506, 0.8666], ["O", 0.6669, 0.8257, 0.5567], ["O", 0.0585, 0.0561, 0.7845], ["O", 0.117, 0.2505, 0.715], ["O", 0.7789, 0.8625, 0.6177], ["Ba", 0.7646, 0.7561, 0.9311], ["N", 0.3184, 0.8021, 0.7654], ["O", 0.1658, 0.5395, 0.841], ["O", 0.4836, 0.451, 0.5552], ["O", 0.3054, 0.659, 0.6784], ["Ba", 0.018, 0.8314, 0.7579], ["Ba", 0.8992, 0.4205, 0.9445], ["O", 0.755, 0.3279, 0.7008], ["Ba", 0.752, 0.4508, 0.7448], ["O", 0.1619, 0.3706, 0.9026], ["O", 0.7494, 0.3569, 0.9067], ["O", 0.8178, 0.1678, 0.5528], ["Ba", 0.3065, 0.8691, 0.639], ["O", 0.2864, 0.3048, 0.8122], ["Ba", 0.0521, 0.316, 0.8085], ["Ga", 0.3487, 0.5411, 0.6575], ["O", 0.5105, 0.2323, 0.8516], ["O", 0.6575, 0.8408, 0.9685], ["O", 0.159, 0.3483, 0.9671], ["O", 0.1408, 0.7009, 0.6031], ["Ba", 0.2325, 0.1517, 0.6853], ["O", 0.1862, 0.364, 0.6524], ["Ba", 0.4089, 0.6733, 0.8662], ["Ga", 0.2745, 0.8008, 0.5773], ["O", 0.4165, 0.9096, 0.8476], ["O", 0.6371, 0.9835, 0.7027], ["Ga", 0.6766, 0.0067, 0.9526], ["Ba", 0.2662, 0.2802, 0.7553], ["N", 0.5062, 0.17, 0.5438], ["O", 0.7176, 0.0034, 0.9199], ["N", 0.5319, 0.4975, 0.7622], ["O", 0.983, 0.9711, 0.9681], ["Ba", 0.6477, 0.8238, 0.6603], ["Ba", 0.447, 0.6333, 0.7925], ["N", 0.1801, 0.9944, 0.8383], ["Ba", 0.6026, 0.3649, 0.6602], ["O", 0.6745, 0.3322, 0.9688], ["Ba", 0.347, 0.5723, 0.9329], ["Ba", 0.9763, 0.3644, 0.8756], ["Ga", 0.4149, 0.0034, 0.7685], ["O", 0.986, 0.5883, 0.7796], ["O", 0.1398, 0.9396, 0.7154], ["Ba", 0.0868, 0.1528, 0.9332], ["Ba", 0.561, 0.3965, 0.8086], ["O", 0.334, 0.689, 0.5585], ["Ba", 0.5368, 0.6366, 0.7226], ["Ba", 0.1826, 0.4865, 0.5978], ["O", 0.8206, 0.6439, 0.5581], ["Ba", 0.3281, 0.8469, 0.7125], ["O", 0.5932, 0.6325, 0.8354], ["Ba", 0.0085, 0.1006, 0.6363], ["Ba", 0.7826, 0.3927, 0.5778], ["O", 0.4166, 0.9564, 0.5951], ["Ba", 0.5908, 0.6164, 0.5926], ["Ba", 0.1614, 0.8527, 0.8811], ["O", 0.8954, 0.7767, 0.8857], ["O", 0.5044, 0.5104, 0.9665], ["Ga", 0.1428, 0.6104, 0.7588], ["O", 0.2952, 0.6911, 0.9702], ["O", 0.3355, 0.7973, 0.9079], ["O", 0.3182, 0.1504, 0.9673], ["O", 0.5272, 0.1205, 0.741], ["O", 0.4595, 0.109, 0.6823], ["Ba", 0.3747, 0.1838, 0.5897], ["O", 0.0156, 0.4962, 0.5563], ["O", 0.1858, 0.8664, 0.5549], ["Ba", 0.1777, 0.7433, 0.8148], ["O", 0.5151, 0.0063, 0.9679], ["O", 0.1943, 0.0256, 0.6269], ["O", 0.9715, 0.168, 0.8505], ["O", 0.8735, 0.6555, 0.9674], ["Ba", 0.5522, 0.0701, 0.8909], ["Ba", 0.8789, 0.906, 0.8448], ["N", 0.3889, 0.0945, 0.7968], ["O", 0.1614, 0.3256, 0.5563], ["Ga", 0.208, 0.1009, 0.8074], ["O", 0.1977, 0.4788, 0.7685], ["O", 0.9994, 0.0214, 0.557], ["O", 0.5407, 0.5531, 0.904], ["O", 0.9467, 0.2181, 0.5995], ["O", 0.8026, 0.721, 0.725], ["O", 0.4209, 0.6487, 0.6273], ["Ba", 0.954, 0.7442, 0.6898], ["O", 0.0696, 0.6137, 0.7265], ["Ba", 0.0557, 0.4197, 0.6944], ["Ba", 0.262, 0.8979, 0.9458], ["Ba", 0.665, 0.9822, 0.59], ["O", 0.9141, 0.9496, 0.6775], ["Ga", 0.3938, 0.0593, 0.8343], ["Ga", 0.984, 0.1821, 0.5677], ["Ba", 0.9862, 0.8323, 0.5911], ["Ba", 0.6913, 0.5208, 0.8733], ["O", 0.604, 0.38, 0.6127], ["O", 0.2865, 0.0874, 0.9072], ["O", 0.5054, 0.5337, 0.6743]]}, "definitions": "The barrier for holes is the channel's valence edge less the insulator's, and that for electrons is the insulator's conduction edge less the channel's. By our own rule, the glass's valence edge passes over one filled level for every 20 anions, which in oxides usually puts it 0.2 to 0.7 eV under the highest, and with nitrogen can put it further. Its conduction edge passes over up to as many empty levels that are spread over fewer than ten atoms.", "run_times": ["r²SCAN and HSE06 on the channel's crystal (8 atoms): 8 s on 16 vCPUs (Intel Xeon).", "melt, quench and vibrations of the glass with PET-MAD, 6 runs (94 atoms): 1,491 to 1,587 s each on 4 vCPUs (AMD EPYC).", "r²SCAN relaxation of the glass in the DFT code, 6 runs (94 atoms): 520 to 1,796 s each on 16 vCPUs (Intel Xeon).", "levels of the glass in the DFT code, once with HSE06 and twice with dielectric-dependent PBE0, 6 runs (94 atoms): 467 to 1,024 s each on 16 vCPUs (Intel Xeon).", "melt and quench of the insulator on the channel with PET-MAD, 10 runs (272 atoms): 1,124 to 1,626 s each on 16 vCPUs (AMD EPYC).", "r²SCAN relaxation of the stack in the DFT code, 10 runs (368 atoms): 373 to 960 s each on 16 vCPUs (Intel Xeon)."]}